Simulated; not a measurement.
{"formula": "InTiSe2", "space_group": "R-3m", "property": "magnetic ground state among collinear orders", "method": {"name": "r²SCAN", "program": "dft", "known_error": "On metals with no moment on V to Ni or in an f shell in our tests, it told rightly whether a magnet has a net moment or is an antiferromagnet in 4 of 7, gave moments to 7 of 18 that have no magnetic order, and made weak magnets' moments several times too large. Its competing phases and elements may have used any of our builds. Put on one zero, their energies agreed within 0.13 meV per atom in nine of ten, but about one magnetic run in fifty ended in another state."}, "notes": ["The moments are spins alone, and a site's is that within a sphere whose radius is about 0.4 of its atom's shortest bond.", "The polarisation is averaged over about 0.1 eV."], "caution": "Some of these results are doubtful; see the notes after them.", "values": {"magnetic_order": "ferromagnetic", "kind_of_order_is_decided_in_this_method": false, "net_moment_μB_per_formula_unit": 0.2, "magnetisation_T": 0.023, "site_moments_μB": {"Ti": 0.17}, "spin_polarisation_at_fermi_level_percent": 21, "list_of_orders": [{"order": "parallel spins (0.3 μB on Ti)", "energy_meV_per_magnetic_atom": 0}, {"order": "no moments", "energy_meV_per_magnetic_atom": 3.9}]}, "structure": {"cell": {"a": 3.523, "c": 27.404}, "sites": [["In", "3a", 0, 0, 0], ["Ti", "3b", 0, 0, 0.5], ["Se", "6c", 0, 0, 0.1106]], "relaxed_in": "r²SCAN", "starting_structure": "a calculated one from the Alexandria database"}, "ground_state": {"method": "r²SCAN", "program": "dft", "energy_above_hull_meV_per_atom": 47}, "notes_on_the_results": {"notes": ["By their coarse meshes of k-points, the list's energies can be several meV off.", "The magnetic order is undecided, since the lowest states are too close to rank with confidence. The values are for one of them. DFT often gives a metal weak moments that the real one lacks, so this one's may not be real.", "This is the lowest state found from seven collinear starts. The list's distances and energies, per Ti, are from rougher runs with fewer k-points, on the structure relaxed from parallel spins. With the two compared states relaxed and with the full k-points, the best other state lies 0.3 meV per Ti higher."]}}